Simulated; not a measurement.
{"formula": "CsTmZnTe3", "space_group": "Cmcm", "property": "phonon spectrum", "method": {"name": "harmonic phonons by finite displacements in r²SCAN+rVV10", "program": "Our DFT code for the forces and phonopy 4.13 for the interpolation, with our own scripts for the force constants and sums", "known_error": "In our tests of r²SCAN on insulators without moments, the highest optical frequency at Γ, without any longitudinal shift, was typically 1.3% from the measured one (91 crystals) and the entropy at 298 K 1.2% (62), with nine in ten within about 6 and 4%, but one soft polar mode was 30% too low."}, "notes": ["The force constants are from frozen waves at 6 distinct wavevectors, on a superlattice that is at least 8 Å across.", "The LO–TO splitting is from Born charges and ε∞ found by perturbation theory in our DFT code with r²SCAN.", "The optical frequencies at Γ are without the shift of the longitudinal modes.", "On a superlattice under 10 Å across the displacements may be off by 5% or more, since it has few of the long waves on which they rest.", "The sums over the modes are given whether or not the crystal survives to each temperature, and leave out anharmonicity and thermal expansion.", "The sums also lack the part of the 4f electrons that are held in the core.", "An instability between the calculated wavevectors could be missed, as could a weak one to a uniform strain.", "The Debye temperature is that of a Debye spectrum with the same mean frequency, and can lie far from the usual one, which rests on the sound waves.", "The dispersion's lines are in the reciprocal axes of the conventional cell, and run from Γ up to the wave that doubles the primitive cell. A point with * is interpolated, which is least sure for the lowest branches, and can make a real mode imaginary. At ζ = 0 the longitudinal modes have their shift for that direction. On a superlattice under 10 Å across, a low mode with * can be off by half or more, as one was in our test of HfVGe.", "Wavevectors q are in the reciprocal axes of the conventional cell. After ≡ comes the shortest equivalent one.", "Our tests of these vibrations against measurement had no crystal with a partly filled 4f shell in the core.", "The values leave out spin–orbit coupling.", "The remaining notes are on the crystal's structure and ground state.", "Tm is calculated as trivalent, with its 4f electrons held in the core, so their moment and levels are left out. Its PAW file is pslibrary's, regenerated with an added f projector that was set by agreement with VASP.", "Tm's empty 4f level may really lie below the conduction band, and narrow the gap.", "The gap in r²SCAN+rVV10 is typically 20 to 30% too narrow, by our tests.", "With spin–orbit coupling a gap in r²SCAN+rVV10 is usually too narrow, so it needn't be nearer the real one than the gap without.", "The ground state's values with spin–orbit coupling are our DFT code's without it, plus the changes that VASP finds in r²SCAN, since our DFT code can't add it with our PAW files that hold 4f electrons in the core."], "caution": "The crystal's structure or ground state is in some doubt; see the notes after the results.", "values": {"has_imaginary_modes": false, "highest_frequency_cm-1": 200, "optical_frequencies_at_gamma_cm-1": [30, 39, 42, 45, 49, 54, 59, 60, 61, 64, 64, 66, 68, 70, 92, 95, 98, 106, 106, 109, 118, 124, 125, 129, 130, 131, 136, 136, 142, 164, 185, 191, 192], "highest_longitudinal_frequency_at_gamma_cm-1": 200, "frequencies_at_zone_boundary_cm-1": {"q = (1, 0, 0) ≡ (0, 1, 0)": [17, 23, 27, 33, 39, 40, 45, 45, 47, 49, 56, 61, 63, 67, 69, 72, 76, 92, 95, 100, 106, 106, 109, 117, 124, 125, 130, 131, 131, 135, 136, 143, 165, 188, 190, 195], "q = (0, 0, 1/2)": [18, 18, 24, 24, 41, 41, 50, 50, 56, 56, 60, 60, 64, 64, 67, 67, 81, 81, 94, 94, 106, 106, 114, 114, 127, 127, 130, 130, 135, 135, 150, 150, 173, 173, 197, 197], "q = (1, 0, 1/2) ≡ (0, 1, 1/2)": [25, 25, 32, 32, 41, 41, 46, 46, 53, 53, 57, 57, 60, 60, 72, 72, 82, 82, 94, 94, 106, 106, 113, 113, 127, 127, 131, 131, 136, 136, 144, 144, 174, 174, 195, 195], "q = (1/2, 1/2, 0)": [38, 42, 42, 47, 52, 54, 54, 56, 58, 60, 63, 66, 68, 79, 80, 84, 87, 90, 97, 104, 106, 119, 120, 121, 122, 124, 127, 131, 133, 133, 144, 152, 159, 161, 185, 192], "q = (1/2, 1/2, 1/2)": [40, 40, 47, 47, 56, 56, 57, 57, 60, 60, 66, 66, 70, 70, 80, 80, 86, 86, 100, 100, 113, 113, 121, 121, 123, 123, 130, 130, 133, 133, 153, 153, 156, 156, 189, 189]}, "dispersion_cm-1": {"(ζ, 0, 0)": {"ζ = 0": [0, 0, 0, 30, 39, 42, 45, 49, 54, 59, 61, 61, 64, 64, 66, 68, 70, 92, 95, 98, 106, 109, 118, 122, 124, 125, 129, 130, 136, 136, 142, 159, 164, 185, 191, 192], "ζ = 1/2*": [39, 41, 44, 47, 49, 53, 55, 56, 57, 60, 64, 67, 68, 80, 80, 85, 86, 90, 97, 104, 106, 119, 120, 121, 122, 124, 127, 131, 133, 133, 144, 152, 158, 161, 185, 192], "ζ = 1": [17, 23, 27, 33, 39, 40, 45, 45, 47, 49, 56, 61, 63, 67, 69, 72, 76, 92, 95, 100, 106, 106, 109, 117, 124, 125, 130, 131, 131, 135, 136, 143, 165, 188, 190, 195]}, "(0, ζ, 0)": {"ζ = 0": [0, 0, 0, 30, 39, 42, 45, 49, 54, 59, 60, 61, 64, 64, 66, 68, 81, 92, 95, 98, 106, 106, 109, 118, 124, 125, 129, 130, 131, 136, 136, 146, 164, 190, 191, 192], "ζ = 1/2*": [11, 15, 21, 29, 39, 43, 44, 45, 51, 55, 58, 60, 62, 66, 68, 73, 77, 92, 95, 99, 106, 106, 109, 118, 124, 125, 130, 130, 131, 136, 136, 144, 165, 189, 190, 194], "ζ = 1": [17, 23, 27, 33, 39, 40, 45, 45, 47, 49, 56, 61, 63, 67, 69, 72, 76, 92, 95, 100, 106, 106, 109, 117, 124, 125, 130, 131, 131, 135, 136, 143, 165, 188, 190, 195]}, "(0, 0, ζ)": {"ζ = 0": [0, 0, 0, 30, 39, 42, 45, 49, 54, 59, 60, 61, 64, 64, 66, 70, 75, 92, 95, 98, 106, 106, 109, 118, 124, 129, 130, 131, 133, 136, 142, 156, 164, 185, 191, 200], "ζ = 1/4*": [9, 13, 23, 28, 33, 46, 47, 48, 53, 60, 61, 61, 62, 65, 66, 69, 76, 91, 93, 95, 106, 106, 111, 116, 125, 128, 130, 131, 134, 136, 144, 154, 167, 180, 194, 199], "ζ = 1/2": [18, 18, 24, 24, 41, 41, 50, 50, 56, 56, 60, 60, 64, 64, 67, 67, 81, 81, 94, 94, 106, 106, 114, 114, 127, 127, 130, 130, 135, 135, 150, 150, 173, 173, 197, 197]}}, "density_of_states": {"bin_width_cm-1": 10, "percent_of_modes": [0, 1, 2, 5, 8, 12, 11, 6, 5, 4, 7, 4, 11, 8, 3, 3, 3, 1, 2, 4]}, "mean_frequency_cm-1": 96, "mean_frequency_by_element_cm-1": {"Cs": 55, "Tm": 91, "Zn": 129, "Te": 101}, "debye_temperature_of_the_mean_frequency_K": 185, "widest_gap_cm-1": 0, "zero_point_energy_meV_per_atom": 17.9, "vibrational_free_energy_meV_per_atom": {"50 K": 16, "100 K": 8, "200 K": -24, "298 K": -68, "600 K": -246, "1000 K": -543}, "vibrational_entropy_J_per_K_mol_atoms": {"50 K": 9.8, "100 K": 22.1, "200 K": 37.8, "298 K": 47.4, "600 K": 64.6, "1000 K": 77.3}, "isochoric_heat_capacity_J_per_K_mol_atoms": {"50 K": 14.1, "100 K": 20.9, "200 K": 23.8, "298 K": 24.4, "600 K": 24.8, "1000 K": 24.9}, "isochoric_specific_heat_at_298_K_J_per_g_K": 0.195, "mean_on_site_force_constant_N_per_m": {"Cs": 26, "Tm": 98, "Zn": 75, "Te": 89}, "rms_displacement_along_one_axis_at_298_K_Å": {"Cs": 0.156, "Tm": 0.112, "Zn": 0.13, "Te": 0.113}, "rms_displacement_along_one_axis_at_0_K_Å": {"Cs": 0.05, "Tm": 0.038, "Zn": 0.051, "Te": 0.041}, "rms_displacement_by_axis_at_298_K_Å": {"Cs": {"a": 0.144, "b": 0.141, "c": 0.18}, "Tm": {"a": 0.101, "b": 0.13, "c": 0.104}, "Zn": {"a": 0.127, "b": 0.146, "c": 0.116}, "Te": {"a": 0.109, "b": 0.12, "c": 0.11}}}, "structure": {"cell": {"a": 4.346, "b": 16.742, "c": 11.509}, "sites": [["Cs", "4c", 0, 0.2549, 0.25], ["Tm", "4a", 0, 0, 0], ["Zn", "4c", 0, 0.5401, 0.25], ["Te", "4c", 0, 0.9419, 0.25], ["Te", "8f", 0, 0.3784, 0.5547]], "relaxed_in": "r²SCAN+rVV10", "starting_structure": "a measured one from the Crystallography Open Database"}, "ground_state": {"method": "r²SCAN+rVV10", "program": "our DFT code", "energy_above_hull_meV_per_atom": 0, "magnetic_order_without_4f_moments": "none"}, "notes_on_the_results": {"notes": ["The zone's boundary is listed only where a wave doubles the cell. The softest mode there has 55% of its kinetic energy on Te and 33% on Tm, and moves the atoms mostly along c.", "The spectrum has no gap wider than 6 cm⁻¹.", "The remaining notes are on the crystal's structure and ground state.", "The ground state's band edges weren't searched for again with spin–orbit coupling, so its gap with that may be too wide."]}, "run_times": {"this_property": ["Our DFT code, r²SCAN+rVV10 single point (12 atoms, 80 k-points): 31 s on 4 vCPUs (AMD EPYC).", "Our DFT code, r²SCAN+rVV10 single point, 55 runs: from 18 s (12 atoms, 80 k-points) to 50 s (24 atoms, 40 k-points) on 16 vCPUs, summing to 31 min.", "Our DFT code, r²SCAN DFPT permittivity and Born charges with their ground state (12 atoms, 48 k-points, 768-point k-mesh for the field's response in a reduced basis): 4.7 min on 16 vCPUs (AMD EPYC).", "phonopy, phonon spectrum and thermal properties from given force constants (12 atoms): 2 s on 4 vCPUs (AMD EPYC).", "phonopy, phonon density of states from given force constants (12 atoms): 2 s on 4 vCPUs (AMD EPYC).", "phonopy, phonon dispersion from given force constants (12 atoms): 1 s on 4 vCPUs (AMD EPYC).", "Together these used 9.6 vCPU-hours."]}}